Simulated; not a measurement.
{"formula": "Ba3AlHO4", "space_group": "Pnma", "property": "lattice thermal conductivity", "of": {"temperature_K": 600}, "method": {"name": "the phonons' Boltzmann equation with three-phonon, four-phonon and isotope scattering, and wave-like tunnelling between branches, on forces from r²SCAN", "program": "The DFT code, phono3py 4.13 and FourPhonon 1.3, with our own scripts for the force constants", "known_error": "In our tests near 300 K, some in PBEsol, crystals that were too anharmonic for this method or had imaginary modes came out at 0.3 to 4 times the measured value."}, "notes": ["An element's sites are numbered in the order in which the structure lists them.", "Wavevectors q are in the reciprocal axes of the conventional cell.", "The remaining notes are on the crystal's structure and ground state.", "The gap in r²SCAN is typically 20 to 30% too narrow, by our tests."], "caution": "Some of these results are doubtful; see the notes after them.", "values": {"conductivity_W_per_m_K": null}, "structure": {"cell": {"a": 10.483, "b": 8.173, "c": 7.255}, "sites": [["Ba", "4c", 0.0363, 0.25, 0.0982], ["Ba", "8d", 0.1649, 0.0256, 0.602], ["Al", "4c", 0.396, 0.25, 0.8105], ["O", "4c", 0.2316, 0.25, 0.8703], ["O", "4c", 0.4879, 0.25, 0.0163], ["O", "8d", 0.0725, 0.5659, 0.1944], ["H", "4c", 0.2696, 0.25, 0.3391]], "relaxed_in": "r²SCAN", "starting_structure": "a measured one from the Crystallography Open Database"}, "ground_state": {"method": "r²SCAN", "program": "dft", "energy_above_hull_meV_per_atom": 0, "magnetic_order": "none"}, "notes_on_the_results": {"notes": ["The conductivity isn't settled, since at 600 K the calculated widths of its phonons are on average 9.2% of their frequencies, and we trust this perturbation theory only up to 8%. The fitted force constants give no imaginary phonon.", "The solution itself came to 1.12 W/(m K), as a mean over directions. That and the figures below may be far off, and count as no values. In our tests, crystals that were too anharmonic mostly came out at 0.4 to 0.9 times their measured conductivities, but CuI at 4 times. The force constants were fitted to the forces in 40 randomly displaced supercells, with Born charges found by perturbation theory with r²SCAN.", "By direction, the solution came to 1.14 W/(m K) along a, 1.13 along b and 1.08 along c.", "The heat capacity is 2.23 MJ/(m³ K). In displacements as large as classical thermal motion's, the cubic forces are 24% of the harmonic ones. The strongest bonds set that figure, which says little of a loosely held atom. Over all the modes, most of which carry little heat, the phonons' widths are on average 9.2% of their frequencies. Four-phonon collisions make 12% of the scattering of those that carry the heat.", "Half of the heat is carried by phonons below 41 cm⁻¹, and nine tenths below 191, in a spectrum that reaches 840 and whose widest gap runs from 454 to 590. Half is carried by free paths of over 12 nm, in modes that hold 0.49% of the heat capacity. Half is carried by phonons that are faster than 2.4 km/s, and half by those that live longer than 4.3 ps. These medians follow whichever modes still carry the heat, so more scattering can raise them.", "By frequency, in steps of 50 cm⁻¹ from zero, the shares of the heat are 67, 18, 4, 2, 2, 1, 1, 0 and 3%, with 3% above 450. By branch, counted from the lowest at each wavevector, the first 6 carry 27, 22, 25, 2, 1 and 1%, and the other 102 together 22%.", "These are the 8 modes with the largest shares of the heat on this mesh of 125 wavevectors, each with its number of equivalent wavevectors, its frequency, speed and lifetime, and their joint share: branch 3 at q = (0, 0, 1/5), ×2, 39 cm⁻¹, 4.0 km/s, 9.0 ps, 4.9%; branch 3 at q = (0, 1/5, 0), ×2, 40 cm⁻¹, 4.6 km/s, 7.7 ps, 4.8%; branch 3 at q = (1/5, 0, 0), ×2, 29 cm⁻¹, 4.5 km/s, 10 ps, 4.2%; branch 3 at q = (1/5, 0, 1/5), ×4, 49 cm⁻¹, 4.1 km/s, 4.3 ps, 3.7%; branch 2 at q = (1/5, 0, 0), ×2, 17 cm⁻¹, 2.7 km/s, 25 ps, 3.6%; branch 3 at q = (1/5, 1/5, 0), ×4, 49 cm⁻¹, 4.3 km/s, 3.8 ps, 3.2%; branch 1 at q = (1/5, 1/5, 1/5), ×8, 32 cm⁻¹, 2.2 km/s, 7.3 ps, 3.1%; branch 1 at q = (1/5, 0, 1/5), ×4, 27 cm⁻¹, 2.4 km/s, 9.2 ps, 2.7%. The modes nearest Γ also stand for the longer waves that the mesh misses, so their shares, and those of the lowest frequencies, depend on the mesh.", "It would be 10% higher without four-phonon scattering, the same with one isotope of each element, and the same by relaxation times. Tunnelling between modes gives 37% of it, or 0.42 W/(m K), which is left out of the shares of the heat above. Our own correction for the longest sound waves, which phono3py's mesh samples poorly, gives 12% of the conductivity. In grains of 100 nm, whose walls scatter every phonon, it is 1.01 W/(m K), or 90% as much. That includes 0.42 W/(m K) of tunnelling, which was calculated again with the walls' scattering added to the modes' widths. Of the heat in those grains, tunnelling aside, half is carried below 47 cm⁻¹ and nine tenths below 236, and the lowest three branches carry 70%. With tunnelling, the conductivity within such a grain is 1.02 W/(m K) along a, 1.04 along b and 0.97 along c. Tunnelling isn't calculated again for the mean values without four-phonon scattering and with one isotope of each element, but is held at 0.42 W/(m K).", "By the fitted force constants, the lowest optical mode at Γ is 60 cm⁻¹, with 100% of its kinetic energy on Ba (96% on Ba2); and the lowest mode of the waves that double the cell, at q = (1/2, 0, 0), is 41 cm⁻¹, moving the atoms mostly along c, with 87% of its kinetic energy on Ba (59% on Ba2 and 28% on Ba1). A mode can be low because its atoms are heavy, so these shares needn't show which atom is held most loosely.", "At 600 K its phonons are strongly damped. Heat then also shifts their frequencies, which is left out, and can change the value by a third or more. Hydrogen's zero-point motion is large, and its effect on the force constants is left out. In our test, r²SCAN gave LiH 1.5 times its measured conductivity, and NaH 3 times a pressed pellet's.", "A separate calculation of its harmonic spectrum, by frozen waves, found no imaginary mode at its own wavevectors."]}, "run_times": {"this_property": ["Drawing of randomly displaced supercells: 4 s on 4 vCPUs (AMD EPYC).", "r²SCAN single point, 44 runs: from 9 s (144 atoms, 1 k-point) to 49 s (180 atoms, 4 k-points) on 16 vCPUs (AMD EPYC), summing to 16 min.", "r²SCAN DFPT permittivity and Born charges with their ground state (36 atoms, 24 k-points, further k-points of its own for the field's response): 27 s on 16 vCPUs (AMD EPYC).", "phono3py and FourPhonon, phonon Boltzmann transport with three-phonon scattering and randomly sampled four-phonon processes, after a fit of force constants to given forces (36 atoms, 125 three-phonon q-points): 4.9 min on 16 vCPUs (Intel Xeon).", "Together these used 5.6 vCPU-hours."]}}